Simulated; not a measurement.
{"formula": "MnGe6Se8", "space_group": "R-3", "property": "orbital make-up of the electronic states", "method": {"name": "r²SCAN+rVV10, with Löwdin's projections of the states", "program": "our DFT code", "known_error": "In our tests on 61 crystals, our DFT code and VASP agreed within 0.05 eV on a centre and 1 point on a share nine times in ten, but another choice of orbitals often changes a share by 10 to 60% of itself, and typically moves a centre by 0.1 eV, or by 0.3 for an early metal's d and 0.7 for a metal's p."}, "notes": ["Our DFT code projects the states on free atoms' orbitals, made orthogonal by Löwdin's method, and our own script averages over energy, so counts and shares are approximate.", "A shell's centre is the mean energy of the middle 80% of its filled states, over all its element's atoms, and its marks are the means around their 10% and 90% points. Its count includes its share of the bonds, so a formally empty shell has one too.", "Energies are from the valence-band top, and states are counted down to −12 eV, or −17 for Ge 4s, Ge 4p and Se 4p. A shell may have gaps between its marks, so its centre is a mean and needn't be a level. Weight in a distant band can pull a mark far out, and the centre too.", "The shares of the highest filled and the lowest empty state are means over any states that are degenerate with them. Those within 0.3 eV can differ, since a flatter band nearby can outweigh that state.", "The rest of the states lies in shells that aren't named, such as most elements' outer s, or in no orbital, as between the atoms. Most metals' empty p shells aren't projected on, so their neighbours' counts and shares take in part of that weight.", "These states are calculated without spin–orbit coupling, which would split Se 4p.", "The remaining notes are on the crystal's structure and ground state.", "r²SCAN+rVV10 can choose the wrong magnetic order, or give one to a crystal that really has none."], "caution": "The crystal's structure or ground state is in some doubt; see the notes after the results.", "structure": {"cell": {"a": 9.077, "c": 15.545}, "sites": [["Mn", "3a", 0, 0, 0], ["Ge", "18f", 0.0018, 0.2446, 0.366], ["Se", "6c", 0, 0, 0.2862], ["Se", "18f", 0.03, 0.7823, 0.0904]], "relaxed_in": "r²SCAN+rVV10", "starting_structure": "a calculated one from the Alexandria database"}, "values": {"filled_shells": {"Mn 3d": {"electrons_per_atom": 5.3, "centre_eV": -3.61, "lower_mark_eV": -4.6, "upper_mark_eV": -2.0}, "Ge 4s": {"electrons_per_atom": 1.7, "centre_eV": -7.11, "lower_mark_eV": -11.8, "upper_mark_eV": -1.1}, "Ge 4p": {"electrons_per_atom": 2.1, "centre_eV": null, "lower_mark_eV": null, "upper_mark_eV": -0.9}, "Se 4p": {"electrons_per_atom": 4.3, "centre_eV": -3.03, "lower_mark_eV": -6.4, "upper_mark_eV": -0.9}}, "shares_within_0.3_eV_of_the_valence_band_top_percent": {"Se 4p": 57, "Ge 4p": 20, "Ge 4s": 15, "Mn 3d": 4, "the rest": 3}, "shares_within_0.3_eV_of_the_conduction_band_bottom_percent": {"Se 4p": 65, "Mn 3d": 22, "Ge 4s": 6, "Ge 4p": 5, "the rest": 3}, "shares_of_the_highest_filled_state_percent": {"Se 4p": 62, "Ge 4s": 17, "Ge 4p": 17, "the rest": 3}, "shares_of_the_lowest_empty_state_percent": {"Se 4p": 64, "Mn 3d": 20, "Ge 4s": 9, "Ge 4p": 5, "the rest": 3}, "other_spins_edge_below_the_valence_band_top_eV": 0.09, "other_spins_edge_above_the_conduction_band_bottom_eV": 0.95, "top_and_bottom_have_opposite_spins": false}, "ground_state": {"method": "r²SCAN+rVV10", "program": "our DFT code", "energy_above_hull_meV_per_atom": 110, "magnetic_order": "ferromagnetic"}, "notes_on_the_results": {"notes": ["Part of Ge 4p lies far down, among the s bands, which pull its lower mark down to −12.5 eV, and can pull its centre too, which comes out at −4.09 eV, so neither is given as a value.", "The remaining notes are on the crystal's structure and ground state.", "Calculated moments can open a gap as narrow as this crystal's in one that is really a metal, as r²SCAN's do in TaSe₂, though a real gap may also be wider."]}, "run_times": {"this_property": ["Our DFT code, r²SCAN+rVV10 single point with density of states (15 atoms, 4×4×4 k-mesh, 8×8×8 k-mesh for the density of states, spin-polarised): 75 s on 16 vCPUs (AMD EPYC)."]}}